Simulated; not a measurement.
{"formula": "SI2O6", "space_group": "C2/c", "property": "doping limits", "method": {"name": "r²SCAN+rVV10 supercells of the charged native defects, at one k-point, corrected for their size, and set against HSE06's band edges", "program": "VASP 6.6.1, with our DFT code for the band edges and the permittivity, and pydefect 0.10.1 for the correction", "known_error": "Where two crystals' limits differed by 0.75 eV or more, the one with the lower value had reached the higher measured carrier density in 26 of 26 p-type pairs, mostly against three oxides, and 36 of 47 n-type ones, and in wide gaps the limits can be too hopeful by 0.7 eV or more."}, "notes": ["The limits are from vacancies of S, I and O; interstitial S, I and O; the antisites O on I, O on S, I on O, S on O, S on I and I on S. Net charges are in brackets, with any spin. With its electrons paired, each is taken at its usual charges, or, if it has none, at growing charges of both signs, up to one that is too great for it, and beyond 4 only as far as its ions' full charges lead. Unpaired electrons are tried where one of those states has a level for them. A listed state needn't be the defect's stable one anywhere in the gap, and at a high charge may include carriers that the host traps beside it. The supercell has 54 atoms, and its images lie 9.8 Å apart. There, at one mean-value k-point, away from Γ, VASP relaxed 112 defect structures with PBEsol, and then, with r²SCAN+rVV10, each defect's best at each charge that it held. A relaxation stops, often at its first step in the second functional, once it is predicted to gain under 4 meV more in the first or 8 meV in the second, and that gain is counted. One that runs out of steps may have up to 50 meV left. The size correction (after Kumagai and Oba) uses a static permittivity of 4 to 47 by axis.", "A limit is the Fermi level at which the first of these native defects costs nothing, and says nothing of whether a dopant dissolves or is shallow. The growth may be as rich in I as the element is at 0 K, and isn't limited by the hot gas.", "The remaining notes are on the crystal's structure and ground state.", "The gap in r²SCAN+rVV10 is typically 20 to 30% too narrow, by our tests."], "caution": "Some of these results are doubtful; see the notes after them.", "structure": {"cell": {"a": 15.198, "b": 4.681, "c": 9.826, "beta": 125.14}, "sites": [["S", "4e", 0, 0.1852, 0.25], ["I", "8f", 0.1635, 0.2898, 0.7531], ["O", "8f", 0.0215, 0.3615, 0.1471], ["O", "8f", 0.0947, 0.0025, 0.3686], ["O", "8f", 0.2159, 0.4902, 0.1417]], "relaxed_in": "r²SCAN+rVV10", "starting_structure": "a calculated one from the Materials Project"}, "values": {"host_band_gap_eV": 3.08, "p_type_limit_above_valence_band_eV": 0.37, "n_type_limit_below_conduction_band_eV": null, "growth_for_these_limits": "the one that needs the least gas", "are_only_lower_bounds": true}, "ground_state": {"method": "r²SCAN+rVV10", "program": "our DFT code", "energy_above_hull_meV_per_atom": 0, "magnetic_order": "none"}, "notes_on_the_results": {"notes": ["Aligned by the mean electrostatic potential, HSE06's valence-band top lies 0.58 eV below r²SCAN+rVV10's, and its conduction-band bottom 0.30 eV above r²SCAN+rVV10's, whose gap is 2.21 eV with the supercell's settings. These values leave out spin–orbit coupling, which narrows the ground state's gap by 0.10 eV. HSE06 can make a gap this wide too narrow, and both limits too hopeful. In our tests the limits were up to 0.7 eV too hopeful in main-group oxides and nitrides, and the gaps fell shortest in salts, while those of titanates and a tantalate were about right. The chemical potentials are bounded by the crystal's competing phases, calculated in our DFT code with r²SCAN+rVV10 at 0 K, and by O₂ at 1000 K and 1 bar, with free energies from CODATA and the NIST-JANAF tables. Any lower form of its own formula is ignored.", "p-type limit: 0.37 eV, counted from the valence-band top into the gap. With the Fermi level there, interstitial I (3+) costs nothing. This is with chemical potentials, counted from the elements at 0 K, of −3.31 eV for S, 0.00 eV for I and −0.53 eV for O, in equilibrium with elemental I and solid S₄I₂O₁₅ from the Materials Project. By these energies the crystal can't form from O₂ at 1000 K and 1 bar (−1.10 eV for O), so the growth that needs the least of that gas is taken, whether or not it is the best. For p-type doping it is usually the worst.", "In that growth, with the Fermi level at the valence-band top, the formation energies, in the order in which the donors would pin it, are −1.11 eV for interstitial I (3+), −0.53 eV for interstitial S (6+), 0.01 eV for interstitial I (2+, spin 1/2), 0.06 eV for interstitial S (4+), 0.21 eV for I on O (3+), 0.80 eV for I on O (2+, spin 1/2), 1.25 eV for interstitial S (3+, spin 1/2), 0.49 eV for I on O (+), 0.69 eV for S on I (+), 3.38 eV for O on S (2+), 5.24 eV for S on O (2+) and 3.80 eV for O on S (+, spin 1/2). Where a defect costs more at a greater charge, by these energies it never takes that charge with the Fermi level in the gap. For O on S (4+) there is only a rough estimate from PBEsol, by which it would pin the Fermi level later. Interstitial I (3+) has 2 O at 2.09 Å, and 2 O atoms have moved 0.7 Å away from it.", "n-type limit: not settled, since the whole cell rearranged around the S vacancy (6−), O on I (5−), O on S (6−), O on S (8−), I on O (3−) and I on S (3−), which might pin first. The structures that did settle put it at 0.46 eV or more, counted from the conduction-band bottom into the gap. With the Fermi level at that value, the I vacancy (2−, spin 1/2) costs nothing. This is in the same growth.", "In that growth, with the Fermi level at the conduction-band bottom, the formation energies, in the order in which the acceptors would pin it, are −0.92 eV for the I vacancy (2−, spin 1/2), −1.24 eV for the I vacancy (3−), −0.77 eV for interstitial O (2−), 0.47 eV for O on I (3−), 0.52 eV for O on I (2−, spin 1/2), 0.41 eV for interstitial O (−, spin 1/2), 1.71 eV for O on S (3−, spin 1/2), 1.23 eV for O on I (−), 2.81 eV for O on S (2−, spin 1), 3.81 eV for S on O (2−) and 4.66 eV for S on O (−, spin 1/2). For O on S (4−), O on S (−), I on O (−), I on O (2−), a lower form of S on O (2−), S on O (4−) and S on O (3−) there is only a rough estimate from PBEsol, by which each would pin the Fermi level later. Around the I vacancy (2−, spin 1/2), one I atom nearby moves 1.6 Å, to lie between two empty sites, and then has 3 O at 1.78 to 2.09 Å.", "The O vacancy (2+), the O vacancy (+), interstitial S (5+), O on I (+), I on O (5+), I on O (4+), S on O (4+), S on O (+), S on O (3+), S on I (3+) and S on I (2+) are left out, since each doesn't hold that charge here, and takes electrons from the valence band or from distant atoms. Whether a defect holds a charge was tested only in PBEsol or r²SCAN, so a state that is left out might be held with the Fermi level between r²SCAN's band edge and HSE06's. The p-type limit lies beyond r²SCAN's own band edge, so such a state could pin the Fermi level sooner. A hole or an electron in a wide orbital that is made of a band's own states is taken to move with that band's edge from r²SCAN to HSE06. The formation energies above include that change, which is 1.15 eV for interstitial S (6+) and 1.15 eV for S on O (2+).", "A self-trapped hole in the perfect crystal, which isn't counted here, costs nothing with the Fermi level 0.56 eV above the valence-band top, so by this method it pins the Fermi level there first."]}, "run_times": {"this_property": ["Our DFT code, r²SCAN single point (18 atoms, 40 k-points): 10 s on 4 vCPUs (AMD EPYC).", "Our DFT code, r²SCAN single point (18 atoms, 135 k-points): 12 s on 16 vCPUs (AMD EPYC).", "Our DFT code, r²SCAN single point with band energies (18 atoms, 40 k-points, bands at 86 k-points): 11 s on 16 vCPUs (AMD EPYC).", "Our DFT code, r²SCAN single point with band energies, 2 runs (18 atoms, 40 k-points): 13 s (bands at 18 k-points) and 17 s (bands at 26 k-points) on 4 vCPUs (AMD EPYC).", "Our DFT code, HSE06 single point with band energies (18 atoms, 45 k-points, bands at 5 k-points): 2.6 min on 16 vCPUs (AMD EPYC).", "Our DFT code, r²SCAN single point with band energies (18 atoms, 81 k-points, bands at 4 k-points): 16 s on 4 vCPUs (AMD EPYC).", "Our DFT code, r²SCAN DFPT Γ-point phonons, permittivity and Born charges with their ground state (18 atoms, 60 k-points, further k-points of its own for the field's response): 72 s on 16 vCPUs (AMD EPYC).", "Our DFT code, r²SCAN DFPT Γ-point phonons with their ground state (18 atoms, 225 k-points): 93 s on 16 vCPUs (AMD EPYC).", "pydefect, finite-size charge corrections, 139 runs: 2 to 5 s each on 4 vCPUs, summing to 5.8 min.", "Our DFT code, r²SCAN DFPT permittivity and Born charges with their ground state (18 atoms, 60 k-points, further k-points of its own for the field's response): 42 s on 16 vCPUs (AMD EPYC).", "Our DFT code, RPA@r²SCAN dielectric matrix at one q-point with its ground state (18 atoms, 3 k-points, 1,192 empty bands, 150 eV screening cutoff): 25 s on 16 vCPUs (AMD EPYC).", "Our DFT code, DD-RSH-CAM single point (18 atoms, 45 k-points): 2.4 min on 16 vCPUs (AMD EPYC).", "Our DFT code, DD-RSH-CAM's screened stand-in single point with band energies (18 atoms, 45 k-points, bands at 5 k-points): 2.6 min on 16 vCPUs (AMD EPYC).", "Its runs, timed or not, include those on the perfect crystal, and any on an element, but not those behind its hull of competing phases."]}}